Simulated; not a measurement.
{"formula": "CuNb2O6", "space_group": "C2/m", "property": "electric field gradients and quadrupole couplings", "method": {"name": "r²SCAN+U (U = 3 eV on Cu)", "program": "dft", "known_error": "In our tests on 74 crystals, none a known magnet or with a U, 83 quadrupole couplings lay typically 10% from the measured ones, but small ones can be far off, and in four salts with nearly degenerate d orbitals Fe's Mössbauer splittings were mostly 1.6 to 3 times too large."}, "notes": ["The gradients are for atoms at rest. Vzz is the tensor's principal value of largest size. A coupling is the size of eQVzz/h, for the isotope's tabulated quadrupole moment Q (Stone, IAEA, INDC(NDS)-0833, 2021). A site's number counts its element's sites in the structure's order.", "The gradients are those of the magnetic state, whose order, uneven filling of the orbitals or slight distortion can give a site a gradient or an asymmetry that the structure's symmetry forbids. Where it makes a site's atoms differ, the largest is given. An NQR line leaves out the hyperfine field of that order, which would split it.", "The remaining notes are on the crystal's structure and ground state.", "In our tests on ten oxides and oxychlorides of divalent Cu, the gap in r²SCAN with a U missed measured ones by 0.4 eV on average, and was from 1.0 too narrow to 0.4 too wide.", "r²SCAN+U can choose the wrong magnetic order, or give one to a crystal that really has none."], "caution": "Some of these results are doubtful; see the notes after them.", "structure": {"cell": {"a": 9.786, "b": 3.78, "c": 6.421, "beta": 113.42}, "sites": [["Cu", "2a", 0, 0, 0], ["Nb", "4i", 0.1844, 0, 0.6529], ["O", "4i", 0.0131, 0, 0.7142], ["O", "4i", 0.3044, 0, 0.4294], ["O", "4i", 0.3453, 0, 0.9136]], "relaxed_in": "r²SCAN+U (U = 3 eV on Cu)", "starting_structure": "a calculated one from the Open Quantum Materials Database"}, "values": {"sites": {"Cu": {"Vzz_1e21_V_per_m2": 16.1, "asymmetry": 0.52, "Vzz_axis": "along c (towards a neighbouring O)", "isotope": "63Cu", "quadrupole_coupling_size_MHz": 85.5, "highest_NQR_line_MHz": 44.6}, "Nb": {"Vzz_1e21_V_per_m2": 7.31, "asymmetry": 0.7, "isotope": "93Nb", "quadrupole_coupling_size_MHz": 56.6, "highest_NQR_line_MHz": 9.05}, "O1": {"Vzz_1e21_V_per_m2": 4.25, "asymmetry": 0.05, "isotope": "17O", "quadrupole_coupling_size_MHz": 2.63, "highest_NQR_line_MHz": 0.789}, "O2": {"Vzz_1e21_V_per_m2": -3.9, "asymmetry": 0.78, "isotope": "17O", "quadrupole_coupling_size_MHz": 2.42, "highest_NQR_line_MHz": 0.663}, "O3": {"Vzz_1e21_V_per_m2": 3.32, "asymmetry": 0.91, "isotope": "17O", "quadrupole_coupling_size_MHz": 2.05, "highest_NQR_line_MHz": 0.551}}}, "ground_state": {"method": "r²SCAN+U", "program": "dft", "energy_above_hull_meV_per_atom": 48, "magnetic_order": "antiferromagnetic"}, "notes_on_the_results": {"notes": ["By Löwdin's projections, Cu's d orbitals hold 9.22 electrons, and dxy + dx²−y² − (dxz + dyz)/2 − dz² is +0.71, with z along the axis of Vzz. These counts move charge from anions to cations, so they compare only between sites with like neighbours, and to about 0.03 electron. A positive imbalance makes Vzz more positive, but uneven p orbitals, which aren't counted, often outweigh it.", "Where the asymmetry is near 1, Vzz's sign and axis say little.", "The remaining notes are on the crystal's structure and ground state.", "The crystal lies 48 meV per atom above another structure of this formula, a measured one (COD 1006090) in space group P2_1/c.", "The electrons with a U may settle in several states, and this is the lowest that a search found in this cell."]}, "run_times": {"this_property": ["r²SCAN+U single point with electric field gradients (18 atoms, 200 k-points, spin-polarised): 22 s on 16 vCPUs (Intel Xeon).", "r²SCAN+U single point (18 atoms, 200 k-points, spin-polarised): 58 s on 16 vCPUs (Intel Xeon).", "Together these used 21 vCPU-minutes."]}}